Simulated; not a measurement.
{"formula": "La6SeCl8", "space_group": "R-3", "property": "band gap", "method": {"name": "HSE06, without phonons or spin–orbit coupling", "program": "dft", "known_error": "In our tests HSE06 closed several narrow gaps, of up to 0.3 eV, and an optical one of 0.75 eV. A zero can also be false where the real crystal has a lower symmetry."}, "notes": ["The calculation keeps the crystal's symmetry, so it could miss a gap that needs orbitals or charges to order, or atoms to pair."], "values": {"band_gap_eV": 0.0}, "structure": {"cell": {"a": 7.196, "c": 27.819}, "sites": [["La", "18f", 0.0009, 0.3426, 0.9417], ["Se", "3a", 0, 0, 0], ["Cl", "6c", 0, 0, 0.3336], ["Cl", "18f", 0.0013, 0.3259, 0.1183]], "relaxed_in": "r²SCAN+rVV10", "starting_structure": "a calculated one from the Alexandria database"}, "ground_state": {"method": "r²SCAN+rVV10", "program": "dft", "energy_above_hull_meV_per_atom": 62, "band_gap_eV": 0.0, "magnetic_order": "none"}, "run_times": {"this_property": ["HSE06 single point with band energies (15 atoms, 49 k-points, bands at 7 k-points): 37 s on 16 vCPUs (AMD EPYC)."]}}